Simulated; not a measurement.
{"material": "rutile TiO₂ with 2 Y for Ti and 1 O vacancy in 8 formula units, in the lowest arrangement found, as a (101) film clamped to the lattice of SnO₂", "wanted": "its permittivity, soft modes and gap, as a capacitor's dielectric", "series": ["rutile TiO₂ with 2 M for Ti and 1 O vacancy in 8 formula units, in the lowest arrangement found, as a (101) film clamped to the lattice of SnO₂: M changes", "rutile TiO₂ with 2 Y for Ti and 1 O vacancy in 8 formula units, in the lowest arrangement found, as a (hkl) film clamped to the lattice of SnO₂: the film's plane changes", "rutile TiO₂ with 2 Y for Ti and 1 O vacancy in 8 formula units, in the lowest arrangement found, as a (101) film clamped to the lattice of an electrode: the electrode changes"], "method": "Plane-wave PAW DFT in VASP 6.6.1 (a patched build, r10), at 0 K and without spin, in a neutral periodic cell, Ti₆Y₂O₁₅. It has a cutoff of 600 eV, mostly the GW potentials, a correction for Pulay stress, and 16 k-points, moved a quarter of a step off Γ. The learned potential PET-MAD relaxed all 16 distinct arrangements of the added and missing atoms, and the film keeps the stress-free cell's. It then searched for distortions from 33 shaken starts, and PBEsol relaxed its lowest minimum. The arrangements had two searches, of which the second and longer favoured symmetric ones, and replaced the first only if PBEsol put it 3 meV per formula unit lower. As the cell repeats, its added Y atoms form endless sheets of sites under 4.7 Å apart. Each functional relaxed the atoms and the lattice itself, and went on downhill wherever a vibration at Γ was unstable, alone or with a strain, whose stiffness was taken from the learned potential. So only distortions with this cell's period were tried. The film is a bulk cell with no surfaces, which can stretch and shear out of its plane. Its strain is counted from the stress-free cell's lattice in the same functional, with the shear that its dopants' order gives it, and is positive in tension. The electrode gives only its lattice, which is relaxed in that functional without spin. The misfit is between the two crystals' lattices, each averaged to its ideal phase's symmetry. Force constants are by central differences: along all 66 directions in PBEsol, and along the soft and polar ones (12 in r²SCAN+rVV10 and 13 in the LDA) in the others, with PBEsol's between the rest. Optical permittivities and Born charges are by perturbation theory, which VASP doesn't have for meta-GGAs. So each permittivity that is labelled r²SCAN+rVV10 has that functional's structure and forces, but PBEsol's optical part and Born charges on that structure. For fields of 1 MV/cm, the atoms are relaxed at fixed strain under the field's forces on their zero-field Born charges, with the symmetry that the field leaves. Gaps are on a finer mesh through Γ. A hybrid's is for the r²SCAN+rVV10 structure, as PBEsol's gap there plus the hybrid's change from it on a coarse mesh. The dielectric-dependent hybrid is PBE0 with its share of exact exchange set to 1 over PBEsol's mean optical permittivity there.", "definitions": "Permittivities are relative and at fixed strain, for one domain with classical ions at 0 K, and have no part from moving walls, hopping defects or carriers. a, b and c are the conventional axes of the ideal rutile structure, as this cell deforms them. Where it shears them, values along a, b and c are along the three perpendicular directions that lie nearest to them. A mean is a third of the trace. A numerical range is for every force constant being 0.1 eV/Å² stiffer or softer, and a permittivity is given as over a value where a direction that carries a dipole is too flat to resolve. The permittivity between two fields is the change in electric displacement over the change in field, each applied to the relaxed cell. An axis's soft mode is the lowest transverse vibration that gives at least a tenth of the ions' permittivity along it, or else the one that gives most. Where several give about a tenth, a slight change in the forces can change which that is. Even with no strain, a film's plane can split equal vibrations, and so their share. A negative frequency is an imaginary one. A polar distortion is one that allows a polarisation which the ions on their ideal sites wouldn't, and may be only a dopant's off-centring. Shifts are from the nearest ideal sites, less the anions' mean shift. Their polarisation has no part from the electrons, and includes that of the atoms that move around a dopant or vacancy, which isn't ferroelectricity. Space groups hold within 0.012 Å, and coordinations are Hoppe's effective ones. A cell's framework is the bonds of the cations on Ti's sites, up to 1.3 times each one's mean length. The cell counts as its phase while it keeps most of the ideal framework's bonds, gains few others, and keeps roughly its shape, so it may be tilted, distorted, or rebuilt around a dopant.", "known_errors": ["Against measurements, where the first method is judged by marks that were set beforehand. In these checks alone, a cell with any polar distortion counts as having a 1/ε of 0, since none of the measured crystals is ferroelectric.", "1/ε of rutile, anatase, SnO₂ and GeO₂ at room temperature, in r²SCAN+rVV10, PBEsol and the LDA: 7 values are off by a mean 27%, 31% and 21%, or with signs −23%, −31% and −19% (mark 20%). That misses.", "1/ε of rutile, titanates and BaZrO₃ under 50 K, in r²SCAN+rVV10, PBEsol and the LDA: 6 values are off by a mean 32%, 49% and 31%, or with signs −27%, −49% and −2.7% (mark 20%). That misses.", "1/ε between undoped oxides or their axes, in r²SCAN+rVV10, PBEsol and the LDA: 20 changes are off by 23%, 24% and 26% of their mean size (mark 50%); the sign is right in 20, 20 and 20 of 20 (mark 80%). That passes. Scored again afterwards, with each polar cell's own permittivity: 20 changes are off by 24%, 26% and 26% of their mean size; the sign is right in 20, 19 and 20 of 20.", "1/ε with doping or alloying, in rutile, perovskites and MgO, where Al in rutile has only a sign, in r²SCAN+rVV10, PBEsol and the LDA: 7 changes are off by 132%, 122% and 136% of their mean size (mark 50%); the sign is right in 8, 5 and 7 of 10 (mark 80%). That misses. Scored again afterwards, with each polar cell's own permittivity: 7 changes are off by 62%, 72% and 63% of their mean size; the sign is right in 8, 6 and 7 of 10.", "Anatase's soft mode under strain, with no measurement on strained rutile, in r²SCAN+rVV10, PBEsol and the LDA: 3 changes are off by 113%, 121% and 62% of their mean size (mark 50%); the sign is right in 3, 3 and 3 of 3 (mark 100%). That misses.", "SrTiO₃'s permittivity between ±1 MV/cm at room temperature, from a fit that is probably extrapolated, and which of two directions in rutile a field lowers more, in r²SCAN+rVV10, PBEsol and the LDA: 1 value is off by 39%, 54% and 17%, or with signs 39%, 54% and 17% (mark 30%); the sign is right in 1, 1 and 1 of 1 (mark 100%). That misses.", "Undoped oxides' soft modes at room temperature, in r²SCAN+rVV10, PBEsol and the LDA: 11 values are off by a mean 17%, 27% and 15%, or with signs −14%, −27% and −9% (mark 15%). That misses.", "Lattice constants from rutile to RuO₂, IrO₂ and SnO₂, in r²SCAN+rVV10, PBEsol and the LDA: 6 changes are off by 10%, 17% and 16% of their mean size (mark 20%); the sign is right in 6, 6 and 6 of 6 (mark 100%). That passes.", "Undoped oxides' lattice constants at room temperature, in r²SCAN+rVV10, PBEsol and the LDA: 12 values are off by a mean 0.2%, 0.3% and 1.2%, or with signs −0.2%, −0.3% and −1.2% (mark 0.5%). That passes.", "Undoped oxides' optical permittivity, which for the first method is PBEsol's on its structure, in r²SCAN+rVV10, PBEsol and the LDA: 7 values are off by a mean 15%, 16% and 15%, or with signs 15%, 16% and 15% (mark 10%). That misses.", "Undoped oxides' gaps, mostly optical ones, in HSE06, the dielectric-dependent hybrid, r²SCAN+rVV10, PBEsol and the LDA: 18 values are off by a mean 8%, 6%, 29%, 42% and 40%, or with signs −2.6%, 3.0%, −29%, −42% and −40% (mark 10%); 11 changes are off by 38%, 20%, 38%, 48% and 43% of their mean size (mark 50%); the sign is right in 10, 11, 10, 9 and 10 of 11 (mark 80%). That passes.", "Undoped rutile TiO₂ is much too soft here. Its permittivity in r²SCAN+rVV10 is about 270 along a and 440 along c, against a measured 90 and 167 at room temperature, and 115 and 251 at 4 K (Samara and Peercy). So it probably turns polar too readily with strain or dopants. In PBEsol even the stress-free crystal distorts, by its vibration at (½, ½, ¼), which the real one doesn't.", "A ferroelectric cell's permittivity is that of one frozen domain. So a dopant or strain that makes it more polar can lower it here, and yet raise it at room temperature, by bringing the Curie point nearer. No such permittivity has a check against measurements.", "A finer k-mesh moved a soft mode's force constant by up to 0.1 eV/Å² in rutile, anatase and SrTiO₃, which is about 3% of a permittivity of 100, and 30% of one of 1,000. Equivalent axes can differ by as much. Four cases were repeated whole on finer meshes, which moved their gaps by under 1%.", "In the first 63 repeats in Quantum ESPRESSO, with other potentials, PBEsol's 1/ε differed by a median 3%. Soft crystals differed more: KTaO₃'s permittivity was about 330 here and 2,500 there, and BaO's 109 and 75.", "A doped cell is one arrangement, and not an average over them. So the arrangement, and the cell's shape, can decide the sign of a change, and of a trend with the share.", "The learned potential slightly favours polar forms. Of the first 135 cells that were searched again from another seed, two ended lower, by 1 and 4 meV per formula unit. "], "doubts": ["Some of these results are doubtful; see the notes after them."], "static_permittivity_normal_to_the_film": {"r²SCAN+rVV10": 39.7, "PBEsol": 40.3, "LDA": 35.5}, "static_permittivity_along_a_b_c": {"r²SCAN+rVV10": [30.1, 30.1, 44.3], "PBEsol": [32.2, 32.1, 44.9], "LDA": [29.9, 29.9, 39.3]}, "mean_static_permittivity": {"r²SCAN+rVV10": 34.8, "PBEsol": 36.4, "LDA": 33.0}, "principal_static_permittivities": {"r²SCAN+rVV10": [13.6, 43.9, 47.0], "PBEsol": [14.2, 44.3, 50.7], "LDA": [13.8, 38.8, 46.5]}, "optical_permittivity_along_a_b_c": {"PBEsol on the r²SCAN+rVV10 structure": [5.34, 5.32, 5.9], "PBEsol": [5.31, 5.29, 5.9], "LDA": [5.4, 5.39, 5.99]}, "normal to the film": {"static_permittivity's_numerical_range": {"r²SCAN+rVV10": [38.8, 40.7], "PBEsol": [39.3, 41.3], "LDA": [34.9, 36.2]}, "permittivity_between_fields_of_±1_MV_per_cm": {"r²SCAN+rVV10": 39.5, "PBEsol": 40.1, "LDA": 35.3}, "polarisation_gained_in_each_field_uC_per_cm2": {"r²SCAN+rVV10": [3.39, 3.42], "PBEsol": [3.45, 3.47], "LDA": [3.03, 3.05]}, "energy_stored_in_each_field_J_per_cm3": {"r²SCAN+rVV10": [1.68, 1.7], "PBEsol": [1.71, 1.72], "LDA": [1.51, 1.52]}}, "soft_mode_along_a_b_c_per_cm": {"r²SCAN+rVV10": [220, 220, 123], "PBEsol": [214, 214, 121], "LDA": [245, 245, 132]}, "its_share_of_the_ions'_permittivity": {"r²SCAN+rVV10": [0.12, 0.13, 0.27], "PBEsol": [0.15, 0.15, 0.27], "LDA": [0.32, 0.32, 0.2]}, "the_cell's_lowest_and_highest_optical_vibration_per_cm": {"PBEsol": [54, 801]}, "gap_eV": {"r²SCAN+rVV10": 2.95, "PBEsol": 2.55, "LDA": 2.52, "HSE06": 4.16, "dielectric-dependent hybrid": 4.24}, "dielectric-dependent_hybrid's_share_of_exact_exchange": 0.181, "space_group": {"r²SCAN+rVV10": "P1, whose arrangement is itself polar", "PBEsol": "P1, whose arrangement is itself polar", "LDA": "P1, whose arrangement is itself polar"}, "a_b_c_A": {"r²SCAN+rVV10": [4.769, 4.756, 3.14], "PBEsol": [4.793, 4.779, 3.12], "LDA": [4.741, 4.733, 3.098]}, "angles_deg": {"r²SCAN+rVV10": [90.0, 90.6, 83.9], "PBEsol": [90.0, 90.9, 83.7], "LDA": [90.0, 91.1, 84.1]}, "volume_per_formula_unit_A3": {"r²SCAN+rVV10": 35.4, "PBEsol": 35.52, "LDA": 34.57}, "mean_polar_shift_of_Ti_along_a_b_c_A": {"r²SCAN+rVV10": [0.082, 0.082, -0.002], "PBEsol": [0.083, 0.083, -0.003], "LDA": [0.077, 0.077, -0.002]}, "polarisation_of_the_ions'_shifts_by_formal_charges_uC_per_cm2": {"r²SCAN+rVV10": 10.3, "PBEsol": 9.8, "LDA": 9.3}, "as_a_film": {"normal_along_a_b_c": [0.55, -0.03, 0.83], "electrode's_a_c_A": {"r²SCAN+rVV10": [4.747, 3.201], "PBEsol": [4.769, 3.211], "LDA": [4.724, 3.192]}, "strain_of_a_c_that_sets_the_plane_percent": {"r²SCAN+rVV10": [0.2, 2.05], "PBEsol": [0.45, 2.93], "LDA": [0.61, 2.96]}, "mean_stress_in_the_plane_GPa": {"r²SCAN+rVV10": 1.3, "PBEsol": 2.0, "LDA": 2.5}, "energy_over_the_stress-free_cell_meV_per_formula_unit": {"r²SCAN+rVV10": 1.7, "PBEsol": 4.1, "LDA": 5.9}}, "what_explains_them_in_r²SCAN+rVV10": {"by_element": {"Ti": {"mean_bond_A": 1.907, "shortest_bond_A": 1.76, "coordination": 4.9, "largest_shift_A": 0.46, "mean_PBEsol_born_charge_along_a_b_c_e": [5.16, 5.14, 5.91]}, "Y": {"mean_bond_A": 2.242, "shortest_bond_A": 2.202, "coordination": 5.9, "largest_shift_A": 0.16, "mean_PBEsol_born_charge_along_a_b_c_e": [4.05, 4.04, 4.74]}, "O": {"largest_shift_A": 0.28, "mean_PBEsol_born_charge_along_a_b_c_e": [-2.6, -2.6, -3.0]}}, "framework's_bonds": {"ideal": 45, "lost": 1, "new": 0}, "cations_on_the_sites_beside_each_anion_vacancy": ["Ti Ti Ti"], "valence_edge": {"over_the_mean_potential_at_the_oxygen_cores_eV": 122.43, "elements'_shares": {"O": 0.99}}, "conduction_edge": {"over_the_mean_potential_at_the_oxygen_cores_eV": 125.37, "elements'_shares": {"Ti": 0.93, "O": 0.05}}}, "changes": {"from": "rutile TiO₂ with 2 Y for Ti and 1 O vacancy in 8 formula units, in the lowest arrangement found, stress-free", "1000 over the mean static permittivity": {"r²SCAN+rVV10": -0.4, "PBEsol": -0.8, "LDA": -0.5, "methods_agree_on_the_sign": "too close to tell"}, "the gap, in eV": {"r²SCAN+rVV10": -0.01, "PBEsol": -0.02, "LDA": -0.02, "HSE06": -0.02, "dielectric-dependent hybrid": -0.02, "methods_agree_on_the_sign": "too close to tell"}}, "r²SCAN+rVV10_structure": {"cell_A": [[5.016, 5.002, -0.067], [4.508, -4.496, -0.067], [-4.787, -0.251, -6.212]], "fractional_positions": {"Ti": "0.3596 0.8935 0.7854; 0.0743 0.6065 0.2147; 0.8817 0.3652 0.7322; 0.3069 0.2497 0.4998; 0.6497 0.1355 0.2688; 0.8126 0.7501 0.5001", "Y": "0.9750 0.9967 0.0007; 0.4755 0.5039 0.0001", "O": "0.3719 0.1480 0.7194; 0.3733 0.5729 0.7156; 0.0692 0.7503 0.5001; 0.1529 0.3519 0.2802; 0.1586 0.9264 0.2840; 0.1528 0.4932 0.9866; 0.8527 0.0577 0.7161; 0.8501 0.6565 0.7143; 0.5602 0.2504 0.5005; 0.9290 0.2490 0.4987; 0.6371 0.4430 0.2845; 0.3045 0.9968 0.9992; 0.6643 0.0053 0.0113; 0.6364 0.8436 0.2862; 0.8067 0.5037 0.0015"}}, "notes_on_the_results": {"doubts": ["Since the film keeps the shear of its dopants' order, lengths in its plane differ by up to 4.5% in r²SCAN+rVV10 from those of an unsheared film on that electrode, whose permittivity could differ by tens of percent."]}, "run_times": ["a search with the learned potential PET-MAD, 3 runs (12 to 23 atoms): 35 to 112 s each on 16 vCPUs (AMD EPYC, Intel Xeon).", "a search with the learned potential PET-MAD (23 atoms): 186 s on 32 vCPUs (AMD EPYC).", "PBEsol relaxation in VASP, 5 runs (12 to 23 atoms): 153 to 321 s each on 16 vCPUs (AMD EPYC, Intel Xeon).", "PBEsol forces on displaced atoms in VASP, 14 runs (23 atoms): 710 to 1,573 s each on 16 vCPUs (AMD EPYC, Intel Xeon).", "r²SCAN+rVV10 relaxation in VASP, 3 runs (12 to 23 atoms): 706 to 1,190 s each on 16 vCPUs (AMD EPYC).", "PBEsol permittivity and Born charges by perturbation theory in VASP, 3 runs (23 atoms): 1,558 to 1,730 s each on 16 vCPUs (AMD EPYC).", "r²SCAN+rVV10 forces on displaced atoms in VASP, 11 runs (23 atoms): 488 to 1,537 s each on 16 vCPUs (AMD EPYC, Intel Xeon).", "r²SCAN+rVV10 relaxation under constant forces in VASP, 2 runs (23 atoms): 1,019 to 1,414 s each on 16 vCPUs (AMD EPYC).", "r²SCAN+rVV10 levels on a fine mesh in VASP (23 atoms): 662 s on 16 vCPUs (AMD EPYC).", "PBEsol relaxation under constant forces in VASP, 2 runs (23 atoms): 355 to 424 s each on 16 vCPUs (AMD EPYC).", "PBEsol levels on a fine mesh in VASP, 3 runs (23 atoms): 224 to 405 s each on 16 vCPUs (AMD EPYC, Intel Xeon).", "LDA relaxation in VASP, 3 runs (12 to 23 atoms): 249 to 656 s each on 16 vCPUs (AMD EPYC).", "LDA forces on displaced atoms in VASP, 4 runs (23 atoms): 193 to 1,198 s each on 16 vCPUs (AMD EPYC).", "LDA permittivity and Born charges by perturbation theory in VASP (23 atoms): 1,107 s on 16 vCPUs (AMD EPYC).", "LDA relaxation under constant forces in VASP, 2 runs (23 atoms): 176 to 199 s each on 16 vCPUs (Intel Xeon).", "LDA levels on a fine mesh in VASP (23 atoms): 310 s on 16 vCPUs (AMD EPYC).", "HSE06 single point in VASP, 2 runs (23 atoms): 825 to 970 s each on 32 vCPUs (AMD EPYC).", "dielectric-dependent hybrid single point in VASP (23 atoms): 763 s on 32 vCPUs (AMD EPYC)."]}